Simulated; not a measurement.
{"material": "Cr(110) on BaO-ended BaSnO₃(001) (cubic perovskite structure)", "family": "metal films on ceramics with which they would react", "design": {"metal": "Cr(110)", "substrate": "BaSnO3(001):BaO"}, "interface": "Cr(110) on BaO-ended BaSnO₃(001) (cubic perovskite structure)", "metal_structure": "bcc", "model": "A clean film on a clean face, at 0 K. It is strained to a common cell with at least six of its atoms to a layer, and never to a smaller one or a multiple of that, even where the two lattices match, so it usually meets the face at many different sites. The work of adhesion is the work to part them, or twice the metal's surface energy if that is less. The contact angle follows from it by the Young–Dupré equation.", "method": "r²SCAN+rVV10 with PAW at 450 eV, in our DFT code. The learned potential PET-MAD searched for the face's reconstruction and the film's placing, and DFT relaxed the lowest that it found, with the ceramic's lower half held and the film's outer layers rigid. There is no dipole correction. Each material's crystal and surface energy, and an insulator's band edges, were calculated once beforehand, and aren't among this design's timed runs.", "check_against_measurements": {"summary": "This method failed its check. On 45 pairs that would react, changes in the work of adhesion were 1.3 J/m² from those of liquid drops, mostly read at second hand, where 0.45 was allowed and predicting none gives 0.94. Under half of the large changes had the right sign. The drops' works were divided by 0.78, for temperature. A real drop lies on the products of its reaction, while this film lies on the unreacted crystal. The angle was not scored, and the height and any barrier are unchecked.", "properties": {}}, "warnings": ["A barrier below about 1 eV may be no barrier at all, since r²SCAN's Fermi level stops near its own conduction edge, which lies up to 0.8 eV below HSE06's.", "This method makes chromium far too magnetic, with 2.4 to 2.8 μB inside test films and a lattice constant of 2.945 Å in our DFT code, and 2.7 μB and 2.950 Å for the crystal in VASP, against a measured 0.62 μB and 2.884 Å (as quoted by Harris-Lee et al. 2021, arXiv:2103.02532). Held nonmagnetic, in cells of other strains, its surface energy was a quarter higher, and its work to part about 0.1 J/m² higher on three oxides and 1.0 higher on one nitride. So its values needn't be real chromium's.", "The pair was screened for reactions by a potential with no spin, which can miss this metal's."], "caution": "Some of these results are doubtful; see the notes after them.", "work_of_adhesion_J_per_m2": 0.74, "work_to_part_J_per_m2": 0.74, "work_to_part_before_sides_relax_J_per_m2": 2.27, "work_to_part_by_PET_MAD_J_per_m2": 0.96, "given_back_as_sides_relax_J_per_m2": {"film": 0.36, "ceramic": 1.18}, "contact_angle_degrees": 140, "metal_surface_energy_J_per_m2": 3.13, "ceramic_surface_energy_mean_of_both_faces_J_per_m2": 1.4, "first_layer_above_highest_ceramic_atom_angstrom": 2.26, "first_layer_to_nearest_ceramic_atom": {"Cr–Ba": {"least_angstrom": 3.22, "mean_angstrom": 3.53, "film_atoms": 8, "film_atoms_near_the_least": 6, "near_means_within_angstrom": 0.35}, "Cr–O": {"least_angstrom": 1.81, "mean_angstrom": 3.13, "film_atoms": 8, "film_atoms_near_the_least": 2, "near_means_within_angstrom": 0.35}, "Cr–Sn": {"least_angstrom": 4.73, "mean_angstrom": 5.39, "film_atoms": 8, "film_atoms_near_the_least": 2, "near_means_within_angstrom": 0.35}}, "in_the_top_angstrom_of_a_cell_of_the_bare_face": "1 O and 1 Ba", "area_angstrom2": 50.9, "film_principal_strains": [0.0488, -0.0112], "angle_as_laid_between_film_shortest_in_plane_bond_and_face_shortest_repeat_degrees": 11.3, "k_mesh": [5, 3, 1], "electron_barrier_with_HSE06_edges_eV": -0.99, "ceramic_HSE06_gap_on_its_mesh_eV": 2.64, "barrier_range_over_the_middle_atoms_eV": 0.81, "barrier_definition": "The bulk's HSE06 conduction edge, lined up on the electrostatic potential at the slab's middle atoms, less the slab's r²SCAN+rVV10 Fermi level. The range is the span of those atoms' line-ups. That span is between single sites of a thin, relaxed slab, and isn't the mean's error. In 173 test designs the innermost atoms alone moved the mean by at most about 0.25 eV.", "bulk_HSE06_and_r2SCAN_edges_seconds_on_16_CPUs": 5, "structure_relaxed_by_PET_MAD": {"cell_angstrom": [[4.118, 4.118, 0.0], [-8.237, 4.118, 0.0], [0.0, 0.0, 26.218]], "elements": ["Ba", "Ba", "Ba", "O", "O", "O", "Sn", "Sn", "Sn", "O", "O", "O", "O", "O", "O", "Ba", "Ba", "Ba", "O", "O", "O", "Sn", "Sn", "Sn", "O", "O", "O", "O", "O", "O", "Cr", "Cr", "Cr", "Cr", "Cr", "Cr", "Cr", "Cr", "Cr", "Cr", "Cr", "Cr", "Cr", "Cr", "Cr", "Cr", "Cr", "Cr", "Cr", "Cr", "Cr", "Cr", "Cr", "Cr", "Cr", "Cr", "Cr", "Cr", "Cr", "Cr", "Cr", "Cr"], "positions_angstrom": [[-4.118, 4.121, 11.653], [0.167, -0.166, 11.821], [-0.163, 4.28, 11.818], [-2.391, 2.432, 12.732], [-2.058, 6.177, 11.648], [-5.808, 5.846, 12.738], [-2.04, 2.043, 9.545], [-2.058, 6.179, 9.63], [2.044, 2.078, 9.544], [-4.073, 2.038, 9.701], [-4.159, 6.199, 9.698], [0.002, 2.058, 9.989], [-2.034, 4.075, 9.699], [-6.197, 4.162, 9.7], [2.063, 4.119, 9.989], [-4.118, 4.118, 7.528], [0.0, 0.0, 7.528], [0.0, 4.118, 7.528], [-2.059, 2.059, 7.528], [-2.059, 6.178, 7.528], [2.059, 2.059, 7.528], [-2.059, 2.059, 5.517], [-2.059, 6.177, 5.517], [-6.177, 6.177, 5.517], [0.0, 6.177, 5.5], [-4.118, 6.177, 5.5], [0.0, 2.059, 5.5], [-2.059, 4.118, 5.5], [-6.177, 4.118, 5.5], [2.06, 4.118, 5.5], [-4.103, 10.308, 14.987], [-7.122, 13.476, 14.97], [-2.052, 12.375, 14.988], [-9.326, 11.271, 14.969], [-3.6, 7.748, 15.035], [-6.57, 10.707, 14.42], [-1.664, 9.918, 14.427], [-4.624, 12.891, 15.032], [-2.559, 8.767, 16.735], [-5.662, 11.864, 16.731], [-0.503, 10.822, 16.734], [-7.718, 9.808, 16.734], [-5.182, 9.33, 16.718], [-8.229, 12.376, 16.673], [-3.038, 11.304, 16.717], [-6.169, 14.435, 16.723], [-4.111, 10.314, 18.636], [-7.2, 13.402, 18.636], [-2.052, 12.373, 18.636], [-9.259, 11.343, 18.636], [-3.597, 7.74, 18.636], [-6.685, 10.828, 18.636], [-1.537, 9.799, 18.636], [-4.626, 12.887, 18.636], [-2.567, 8.769, 20.718], [-5.656, 11.858, 20.718], [-0.508, 10.828, 20.718], [-7.715, 9.799, 20.718], [-5.141, 9.284, 20.718], [-8.23, 12.373, 20.718], [-3.082, 11.343, 20.718], [-6.17, 14.432, 20.718]]}, "structure_relaxed_by_DFT": {"cell_angstrom": [[4.118, 4.118, 0.0], [-8.237, 4.118, 0.0], [0.0, 0.0, 26.218]], "elements": ["Ba", "Ba", "Ba", "O", "O", "O", "Sn", "Sn", "Sn", "O", "O", "O", "O", "O", "O", "Ba", "Ba", "Ba", "O", "O", "O", "Sn", "Sn", "Sn", "O", "O", "O", "O", "O", "O", "Cr", "Cr", "Cr", "Cr", "Cr", "Cr", "Cr", "Cr", "Cr", "Cr", "Cr", "Cr", "Cr", "Cr", "Cr", "Cr", "Cr", "Cr", "Cr", "Cr", "Cr", "Cr", "Cr", "Cr", "Cr", "Cr", "Cr", "Cr", "Cr", "Cr", "Cr", "Cr"], "positions_angstrom": [[-4.119, 4.118, 11.573], [0.133, -0.134, 11.748], [-0.134, 4.251, 11.748], [-2.323, 2.35, 12.456], [-2.061, 6.176, 11.606], [-5.888, 5.917, 12.451], [-2.05, 2.051, 9.564], [-2.059, 6.178, 9.606], [2.05, 2.068, 9.564], [-4.081, 2.038, 9.639], [-4.155, 6.198, 9.636], [0.0, 2.06, 9.9], [-2.039, 4.082, 9.635], [-6.198, 4.156, 9.638], [2.06, 4.119, 9.9], [-4.118, 4.118, 7.528], [0.0, 0.0, 7.528], [0.0, 4.118, 7.528], [-2.059, 2.059, 7.528], [-2.059, 6.178, 7.528], [2.059, 2.059, 7.528], [-2.059, 2.059, 5.517], [-2.059, 6.177, 5.517], [-6.177, 6.177, 5.517], [0.0, 6.177, 5.5], [-4.118, 6.177, 5.5], [0.0, 2.059, 5.5], [-2.059, 4.118, 5.5], [-6.177, 4.118, 5.5], [2.06, 4.118, 5.5], [-4.109, 10.311, 14.872], [-7.196, 13.401, 14.8], [-2.049, 12.369, 14.873], [-9.256, 11.341, 14.803], [-3.598, 7.743, 14.925], [-6.596, 10.738, 14.255], [-1.621, 9.881, 14.252], [-4.616, 12.88, 14.925], [-2.545, 8.776, 16.868], [-5.671, 11.845, 16.867], [-0.514, 10.807, 16.866], [-7.701, 9.814, 16.867], [-5.153, 9.296, 16.888], [-8.226, 12.37, 16.829], [-3.063, 11.325, 16.888], [-6.167, 14.429, 16.89], [-4.108, 10.311, 18.95], [-7.196, 13.4, 18.95], [-2.049, 12.37, 18.95], [-9.256, 11.34, 18.95], [-3.593, 7.737, 18.95], [-6.682, 10.826, 18.95], [-1.534, 9.796, 18.95], [-4.623, 12.885, 18.95], [-2.564, 8.767, 21.032], [-5.652, 11.855, 21.032], [-0.504, 10.826, 21.032], [-7.711, 9.796, 21.032], [-5.137, 9.281, 21.032], [-8.226, 12.37, 21.032], [-3.078, 11.34, 21.032], [-6.167, 14.429, 21.032]]}, "notes_on_the_results": {"known_limit": "The size of a negative barrier is unsure. Such a value says only that this method finds no barrier, with r²SCAN+rVV10's Fermi level above even HSE06's bulk conduction edge. On this face the value doesn't converge with the slab's thickness, as the ceramic's edge slopes right through the slab, perhaps because the film charges its tin-ended far face. ", "warnings": ["This interface has reacted: the film has pulled 2 O out of place, breaking each one's shortest bond to the ceramic. So these works are not those of an intact interface.", "The ceramic's top, from which the height is taken, is at its highest O, and 0.80 Å above the bare face's. Of the atoms in its outer 1 Å, 2 of 3 O have risen by 0.80 Å and 2 of 3 Ba have risen by 0.21 Å. The rest have kept their heights within 0.1 Å.", "By PET-MAD's energies of known phases, these two would react, by 0.08 eV an atom. This is their contact before any new phase has grown."]}, "run_times": ["search of a film's placings with PET-MAD (62 atoms): 58 s on 16 vCPUs (AMD EPYC).", "r²SCAN+rVV10 relaxation of a slab in our DFT code, 6 runs (30 to 62 atoms): 72 to 777 s each on 16 vCPUs (Intel Xeon).", "r²SCAN+rVV10 levels of a slab in our DFT code (62 atoms): 135 s on 16 vCPUs (Intel Xeon)."]}